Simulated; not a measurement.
{"formula": "AlSnBrCl4", "space_group": "C2/m", "property": "relaxed structure and formation energy", "method": {"name": "r²SCAN+rVV10", "program": "dft", "known_error": "On layered crystals in our tests, it missed measured formation enthalpies by 0.08 eV per atom and volumes by 1.9% on average. Its competing phases and elements may have used any of our builds. Put on one zero, their energies agreed within 0.13 meV per atom in nine of ten, but about one magnetic run in fifty ended in another state."}, "notes": ["A learned potential took the relaxation's first steps, and DFT finished it. No distortion of lower symmetry was looked for, except any that an order of spins or orbitals brings, so the crystal may be unstable against one.", "The values with spin–orbit coupling rest on a further run, with no atom moved. All the others leave it out.", "The hull is built from a list of measured and predicted phases of these elements, in the same method. Most of those were relaxed by a learned potential and then loosely by DFT, which in a few left the potential's cell as it was.", "A label such as Cl1 counts that element's sites, in the structure's order.", "Our list of phases has no other structure of this formula, so none was compared.", "The gap of a halide in r²SCAN+rVV10 is typically 25 to 35% too narrow, by our tests."], "values": {"formation_energy_eV_per_atom": -1.461, "energy_above_hull_meV_per_atom": 44, "cohesive_energy_eV_per_atom": 3.45, "band_gap_eV": 3.71, "gap_is_direct": false, "least_direct_gap_eV": 3.75, "density_g_per_cm3": 2.68, "volume_Å3_per_atom": 32.54, "magnetic_order": "none", "formation_energy_with_spin_orbit_eV_per_atom": -1.456, "band_gap_with_spin_orbit_eV": 3.64, "least_direct_gap_with_spin_orbit_eV": 3.69, "dimensions_of_bonding": 2, "is_polar": false, "nearest_neighbours_Å": {"Al–Cl": 2.13, "Sn–Br": 2.72}, "neighbours": {"Al": "4 Cl (1 at 2.13, 1 at 2.15 and 2 at 2.16 Å) [AlCl₄ tetrahedron, angles 101 to 114°]", "Sn": "2 Br at 2.72 and 2.83 Å and 3 Cl (2 at 2.88 and 1 at 3.00 Å) [1 more Cl at 3.33 Å]", "Br": "2 Sn at 2.72 and 2.83 Å (96° apart)", "Cl1": "1 Al at 2.15 Å and 1 Sn at 3.00 Å (Al–Cl–Sn 105°)", "Cl2": "1 Al at 2.13 Å", "Cl3": "1 Al at 2.16 Å and 1 Sn at 2.88 Å (Al–Cl–Sn 133°)"}, "lowest_mixture_of_other_formulas": [{"formula": "AlCl3", "space_group": "C2/m", "share_of_atoms": 0.571, "formation_energy_eV_per_atom": -1.856, "structure_is_from": "the Materials Project"}, {"formula": "SnBrCl", "space_group": "Pnma", "share_of_atoms": 0.429, "formation_energy_eV_per_atom": -1.038, "structure_is_from": "OQMD"}], "energy_above_that_mixture_meV_per_atom": 44}, "structure": {"cell": {"a": 11.639, "b": 9.03, "c": 9.526, "beta": 114.49}, "sites": [["Al", "4i", 0.1404, 0, 0.3371], ["Sn", "4i", 0.4381, 0, 0.7635], ["Br", "4i", 0.3317, 0, 0.9689], ["Cl", "4i", 0.1589, 0, 0.571], ["Cl", "4i", 0.3286, 0, 0.3531], ["Cl", "8j", 0.0284, 0.1843, 0.2075]], "relaxed_in": "r²SCAN+rVV10", "before_relaxation": {"source": "a calculated one from the Alexandria database", "space_group": "C2/m", "cell": {"a": 12.365, "b": 9.215, "c": 10.072, "beta": 117.31}, "sites": [["Al", "4i", 0.1499, 0, 0.3369], ["Sn", "4i", 0.4329, 0, 0.7682], ["Br", "4i", 0.3364, 0, 0.9634], ["Cl", "4i", 0.1649, 0, 0.56], ["Cl", "4i", 0.33, 0, 0.3591], ["Cl", "8j", 0.04, 0.1834, 0.2105]]}}, "notes_on_the_results": {"notes": ["Through its 4 Cl, Al shares corners with 3 Sn. Through its 2 Br and 3 Cl, Sn shares an edge with 1 Sn, and corners with 3 Al.", "The strongest bonds, judged by their lengths, form layers, and the shortest contact between those is Sn–Cl at 3.33 Å.", "The formation energy is relative to fcc Al, grey Sn, solid Br₂ and Cl₂ molecules.", "No moments survive from a start with parallel spins.", "The band gap is indirect, from the zone-boundary point k = (0.5, 0.5, −0.5) to a point near k = (0.6, 0.5, −0.21). At their nearest, the two edges' k-points lie 0.24 Å⁻¹ apart. The least direct gap lies at the zone-boundary point k = (0.5, 0.5, −0.5). Here k is in the reciprocal axes of the conventional cell."]}, "run_times": {"relaxation_and_ground_state": ["The learned potential PET-MAD, first guess at the structure, which DFT may not use (14 atoms): 18 s on 4 vCPUs (Intel Xeon).", "r²SCAN+rVV10 single point, 2 runs (14 atoms): 13 s (16 k-points) and 21 s (18 k-points, spin-polarised) on 4 vCPUs (Intel Xeon).", "r²SCAN+rVV10 relaxation, 2 runs (14 atoms): 12 s (100 k-points, 2 steps) and 15 s (18 k-points, 9 steps) on 16 vCPUs (Intel Xeon).", "r²SCAN+rVV10 single point with band energies, 2 runs (14 atoms, 18 k-points): 12 s (bands at 73 k-points) and 13 s (bands at 80 k-points) on 16 vCPUs (Intel Xeon).", "r²SCAN+rVV10+SOC single point with band energies (14 atoms, 16 k-points, bands at 13 k-points): 19 s on 16 vCPUs (Intel Xeon).", "Together these used 22 vCPU-minutes."]}}